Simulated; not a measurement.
{"material": "amorphous SiO₂/largely crystalline HfO₂ with an oxide layer of Ba, at 10.9×10¹⁴ cations/cm²", "family": "thinner and thicker dipole layers between amorphous silica and largely crystalline hafnia", "design": {"dopant": "Ba", "codopant": null, "share": 50, "cations": 12}, "added_cations_1e14_per_cm2": {"Ba": 10.88}, "method": "Learned potentials made this structure. NEP89 quenched the two films, and PET-MAD relaxed them, and then, with every mass set to 25 u, melted the middle of the stack at 5000 K, held it at 3200 K for 4.5 ps, cooled it to 1400 K in 9 ps and then to 100 K, and relaxed it. r²SCAN at 500 eV (PAW, Γ point, dipole correction) then relaxed it for up to 12 steps, towards 0.12 eV/Å. Atoms tagged 0 stayed where the potentials put them, and those tagged 2 moved as one body. The undoped stacks' and crystalline oxides' values were calculated beforehand in the DFT code, with the same PAW files. A threshold shift is the vacuum step of a blank, which is the same stack with a layer of HfO₂, less this stack's. The blank's layer has as many cations as this one. What HSE06 adds to the blank is taken from a blank with eight. No cell was tested for whether bonds still join the silica to the hafnia.", "check_against_measurements": "At this dose the method failed its check. With La, Al and Y, mean shifts from the blank were 0.37 V off, where predicting no shift gives 0.29, though the three came out in the measured order. From the stack with no layer, which wasn't the check's zero, they were 0.20 V off. The measured values were interpolated or scaled from other doses, and the other elements and quantities are unchecked at this one. No measured shift was compared for Ba.", "limits": "There is no silicon channel, gate metal or fixed charge, and the layer was put at the interface by hand. The potentials have no explicit long-range electrostatics. PET-MAD's energies favour large dipoles more than r²SCAN's do, so it probably exaggerates differences between layers. The slab's free faces can set its gap. The melt's height is fixed by an assumed volume for each oxide, which the added thickness mostly repeats.", "note": "This is one small glass. Its step scatters from glass to glass by 0.6 to 1.2 V, depending on the layer, so only the mean of many is a prediction. A state's shares are as the DFT code divides it among the atoms, and another division would give other shares.", "zero_of_the_shifts": "The blank only adds HfO₂ to HfO₂, which should shift nothing, yet its vacuum step lies 0.41 ± 0.05 V from that of the stack with no layer, for an unknown cause. So the zero of these shifts is unsure by about that much, and those from the blank were mostly more negative than the measured ones.", "threshold_shift_of_all_cells_V": {"mean": -1.905, "standard_error": 0.092, "cells": 128, "mean_from_the_stack_with_no_layer": -1.495}, "r2SCAN": {"vacuum_step_hafnia_less_silica_eV": -1.022, "slab_gap_eV": 3.618, "highest_filled_state_shares": {"O": 0.94, "Si": 0.01, "Hf": 0.0, "Ba": 0.04}, "lowest_empty_state_shares": {"O": 0.49, "Si": 0.01, "Hf": 0.04, "Ba": 0.46}, "threshold_shift_V": -0.755, "largest_force_left_eV_per_angstrom": 0.201, "dopants": {"Ba": {"effective_coordination_number": 5.18, "oxygen_bond_angstrom": 2.658, "share_of_its_oxygens_on_Si": 0.58, "share_of_its_oxygens_on_Hf": 0.42}}, "Si_O_Si_bridges": 40, "oxygens_on_one_Si": 16, "O_O_bonds": 0}, "structure_from_the_learned_potentials": {"cell_angstrom": [10.5, 10.5, 31.0], "elements": "O Si O Si O O O O O O Si O Si O O O O Si O Si O O O Si O O Si O O O O Si Si Si O O Si O Si O O O O O O O Si Si Si O Si O Si Si O Si O O O O Si O Si Si O O O O O O Si O O Hf O O O O O O O Hf O O Hf O O Hf Hf Hf Hf O O O O O Hf O O O O O Hf O Hf Hf Hf O Hf O Hf Hf O O O Hf O Hf Hf O O O O Hf O O O O O O Hf O O Hf O O Hf O O Hf Hf O O O Ba Ba O Ba Ba O Ba O Ba O O O Ba Ba O O Ba O Ba Ba O O Ba O", "tags": "100011000101101101011011100110011111000111001110001001111000010000000100112112122211122211122211212112212121122112112112212212222112221121122211111111111111111111111111", "positions_angstrom": [[9.675, 5.218, 10.288], [8.499, 0.38, 6.345], [6.005, 5.307, 7.937], [9.253, 5.872, 6.88], [6.434, 1.163, 16.089], [7.132, 3.624, 9.578], [2.183, 1.842, 8.126], [8.112, 10.235, 7.788], [0.698, 2.908, 6.205], [6.343, 9.007, 9.356], [9.8, 2.844, 7.052], [9.048, 2.569, 10.881], [0.994, 1.856, 9.258], [5.594, 0.103, 7.319], [6.445, 5.482, 20.13], [8.814, 10.174, 12.032], [1.512, 9.627, 7.794], [6.343, 7.749, 10.428], [10.091, 1.973, 8.389], [8.888, 6.57, 9.738], [4.479, 4.007, 9.771], [7.318, 10.379, 5.333], [6.839, 1.064, 9.623], [3.268, 4.149, 14.25], [6.726, 2.308, 11.911], [7.854, 5.862, 6.048], [1.434, 7.113, 6.031], [9.578, 7.845, 13.109], [2.485, 8.536, 9.801], [1.994, 0.681, 5.765], [9.397, 4.352, 7.419], [0.719, 8.21, 13.23], [8.766, 8.619, 11.86], [0.265, 3.676, 14.186], [1.842, 7.065, 13.146], [3.306, 10.127, 11.767], [5.011, 2.874, 6.13], [5.503, 6.865, 5.83], [4.252, 7.87, 5.838], [7.291, 6.504, 9.955], [0.924, 9.207, 11.94], [1.355, 0.58, 10.193], [9.069, 6.907, 8.143], [4.816, 9.271, 5.122], [9.403, 7.889, 10.522], [4.907, 7.273, 10.886], [5.414, 10.412, 15.65], [2.5, 8.381, 8.186], [2.096, 2.129, 6.521], [8.59, 2.023, 6.323], [2.034, 9.739, 10.893], [5.71, 4.23, 5.549], [5.738, 3.947, 8.814], [10.097, 3.806, 11.026], [0.955, 3.204, 10.25], [7.46, 2.338, 10.498], [10.377, 4.124, 12.601], [1.685, 7.072, 7.65], [0.053, 6.23, 5.912], [9.991, 10.393, 6.039], [1.025, 9.971, 6.264], [4.141, 5.447, 14.751], [6.66, 10.376, 8.501], [6.28, 5.552, 6.336], [3.852, 8.416, 7.305], [5.303, 1.534, 5.248], [3.381, 3.003, 6.096], [5.571, 2.79, 7.675], [1.128, 8.597, 5.436], [9.676, 4.182, 15.312], [5.718, 0.02, 5.696], [2.946, 6.941, 5.345], [4.631, 2.625, 21.85], [8.0, 9.339, 20.365], [6.418, 9.231, 24.058], [3.158, 0.227, 20.1], [1.032, 7.693, 21.37], [6.415, 3.984, 24.06], [8.528, 3.683, 18.468], [8.168, 3.658, 25.87], [8.167, 8.91, 25.871], [4.665, 5.099, 24.353], [9.895, 5.22, 20.224], [1.208, 0.185, 22.22], [9.94, 1.19, 21.761], [9.916, 9.232, 24.055], [1.174, 1.216, 25.818], [8.166, 10.347, 24.345], [1.292, 4.199, 20.134], [2.853, 1.489, 21.619], [8.025, 4.172, 20.358], [9.919, 1.258, 23.864], [4.668, 1.216, 25.817], [2.914, 3.985, 24.06], [6.399, 2.876, 20.108], [9.632, 0.143, 20.088], [4.668, 10.346, 24.346], [6.342, 0.166, 20.217], [1.165, 3.656, 25.878], [2.924, 5.419, 20.153], [6.243, 8.151, 20.264], [6.417, 6.508, 23.868], [2.916, 7.762, 25.45], [8.083, 5.328, 22.21], [2.916, 2.509, 25.445], [4.666, 4.091, 20.248], [9.917, 2.512, 25.446], [4.753, 4.105, 18.221], [9.673, 4.914, 17.224], [1.162, 8.909, 25.872], [1.166, 5.097, 24.353], [10.007, 6.49, 21.805], [7.142, 8.205, 11.843], [2.919, 1.262, 23.858], [8.094, 0.065, 22.225], [2.916, 6.775, 21.647], [4.662, 3.656, 25.874], [6.358, 6.713, 21.771], [4.624, 9.357, 20.715], [9.92, 3.981, 24.059], [8.159, 1.219, 25.815], [1.23, 5.274, 22.199], [1.173, 6.469, 25.822], [1.165, 10.348, 24.345], [8.441, 7.76, 21.497], [2.921, 6.512, 23.866], [2.915, 9.237, 24.063], [9.916, 6.508, 23.868], [8.168, 6.468, 25.823], [7.906, 5.872, 16.835], [6.39, 1.559, 21.733], [6.415, 1.259, 23.859], [4.668, 8.906, 25.871], [6.418, 7.76, 25.45], [2.954, 2.903, 20.047], [0.847, 2.557, 21.265], [9.917, 7.764, 25.447], [0.124, 6.64, 17.14], [4.614, 7.922, 22.175], [6.415, 2.511, 25.443], [8.168, 5.098, 24.35], [4.667, 6.466, 25.827], [4.653, 0.162, 22.259], [8.369, 2.563, 21.565], [2.446, 0.596, 14.235], [2.866, 5.67, 10.895], [0.333, 2.085, 14.218], [8.845, 8.131, 15.964], [8.218, 1.294, 13.643], [0.866, 3.956, 18.211], [4.333, 1.945, 11.349], [3.963, 10.459, 16.436], [4.814, 8.174, 13.285], [0.859, 8.924, 14.691], [3.308, 3.843, 12.678], [3.35, 8.008, 19.961], [3.057, 2.209, 17.582], [6.017, 7.159, 17.948], [3.7, 2.879, 15.162], [5.124, 0.061, 14.043], [1.171, 9.122, 19.346], [6.147, 8.938, 15.885], [7.705, 1.276, 18.214], [2.187, 6.86, 15.787], [4.719, 5.387, 22.083], [8.254, 8.981, 18.454], [6.029, 3.949, 16.052], [1.648, 4.463, 14.638]]}, "structure_after_r2SCAN": {"cell_angstrom": [10.5, 10.5, 31.0], "elements": "O Si O Si O O O O O O Si O Si O O O O Si O Si O O O Si O O Si O O O O Si Si Si O O Si O Si O O O O O O O Si Si Si O Si O Si Si O Si O O O O Si O Si Si O O O O O O Si O O Hf O O O O O O O Hf O O Hf O O Hf Hf Hf Hf O O O O O Hf O O O O O Hf O Hf Hf Hf O Hf O Hf Hf O O O Hf O Hf Hf O O O O Hf O O O O O O Hf O O Hf O O Hf O O Hf Hf O O O Ba Ba O Ba Ba O Ba O Ba O O O Ba Ba O O Ba O Ba Ba O O Ba O", "tags": "100011000101101101011011100110011111000111001110001001111000010000000100112112122211122211122211212112212121122112112112212212222112221121122211111111111111111111111111", "positions_angstrom": [[9.735, 5.245, 10.28], [8.499, 0.38, 6.345], [6.005, 5.307, 7.937], [9.253, 5.872, 6.88], [6.547, 1.211, 15.33], [7.166, 3.638, 9.514], [2.183, 1.842, 8.126], [8.112, 10.235, 7.788], [0.698, 2.908, 6.205], [6.389, 8.994, 9.334], [9.8, 2.844, 7.052], [9.059, 2.574, 10.817], [0.977, 1.836, 9.24], [5.594, 0.103, 7.319], [5.78, 5.677, 19.52], [8.89, 10.005, 12.428], [1.512, 9.627, 7.794], [6.379, 7.744, 10.411], [10.091, 1.973, 8.389], [8.911, 6.587, 9.738], [4.506, 3.978, 9.795], [7.318, 10.379, 5.333], [6.87, 1.057, 9.621], [3.159, 4.498, 14.03], [6.763, 2.397, 11.875], [7.854, 5.862, 6.048], [1.434, 7.113, 6.031], [9.684, 7.597, 13.015], [2.43, 8.526, 9.795], [1.994, 0.681, 5.765], [9.397, 4.352, 7.419], [0.781, 8.088, 13.233], [8.8, 8.52, 11.922], [0.213, 3.839, 14.198], [1.975, 7.054, 13.113], [3.232, 10.355, 11.532], [5.011, 2.874, 6.13], [5.503, 6.865, 5.83], [4.252, 7.87, 5.838], [7.325, 6.482, 9.969], [0.992, 9.197, 12.002], [1.096, 0.501, 10.123], [9.069, 6.907, 8.143], [4.816, 9.271, 5.122], [9.409, 7.94, 10.494], [4.916, 7.279, 10.772], [5.303, 10.611, 15.188], [2.5, 8.381, 8.186], [2.096, 2.129, 6.521], [8.59, 2.023, 6.323], [1.953, 9.78, 10.826], [5.71, 4.23, 5.549], [5.738, 3.947, 8.814], [10.12, 3.8, 10.976], [0.979, 3.193, 10.216], [7.454, 2.362, 10.445], [10.392, 4.017, 12.563], [1.685, 7.072, 7.65], [0.053, 6.23, 5.912], [9.991, 10.393, 6.039], [1.025, 9.971, 6.264], [4.018, 5.697, 14.75], [6.66, 10.376, 8.501], [6.28, 5.552, 6.336], [3.852, 8.416, 7.305], [5.303, 1.534, 5.248], [3.381, 3.003, 6.096], [5.571, 2.79, 7.675], [1.128, 8.597, 5.436], [9.485, 4.463, 15.062], [5.718, 0.02, 5.696], [2.946, 6.941, 5.345], [3.951, 2.81, 21.252], [7.307, 9.513, 19.81], [5.72, 9.418, 23.423], [2.446, 0.426, 19.456], [0.324, 7.881, 20.751], [5.717, 4.171, 23.425], [7.864, 3.855, 17.88], [7.47, 3.845, 25.236], [7.47, 9.096, 25.236], [3.968, 5.285, 23.718], [9.205, 5.407, 19.541], [0.51, 0.354, 21.588], [9.258, 1.384, 21.15], [9.218, 9.419, 23.42], [0.476, 1.403, 25.183], [7.468, 10.534, 23.71], [0.656, 4.383, 19.603], [2.167, 1.656, 20.997], [7.327, 4.344, 19.769], [9.222, 1.444, 23.229], [3.97, 1.403, 25.182], [2.216, 4.172, 23.425], [5.699, 3.072, 19.485], [8.927, 0.373, 19.47], [3.97, 10.533, 23.711], [5.657, 0.349, 19.606], [0.467, 3.843, 25.243], [2.246, 5.638, 19.524], [5.565, 8.348, 19.652], [5.719, 6.695, 23.234], [2.218, 7.949, 24.815], [7.416, 5.494, 21.58], [2.218, 2.696, 24.81], [3.988, 4.302, 19.661], [9.219, 2.698, 24.811], [4.03, 4.388, 17.646], [9.154, 5.229, 16.936], [0.464, 9.096, 25.237], [0.469, 5.284, 23.718], [9.305, 6.667, 21.167], [7.171, 8.171, 11.835], [2.221, 1.449, 23.223], [7.415, 0.239, 21.608], [2.216, 7.004, 21.004], [3.965, 3.843, 25.239], [5.657, 6.911, 21.14], [3.915, 9.56, 20.027], [9.222, 4.168, 23.424], [7.462, 1.406, 25.18], [0.524, 5.458, 21.558], [0.475, 6.656, 25.187], [0.468, 10.535, 23.71], [7.732, 7.929, 20.932], [2.223, 6.699, 23.231], [2.217, 9.423, 23.428], [9.218, 6.695, 23.233], [7.471, 6.655, 25.189], [7.471, 6.131, 16.273], [5.682, 1.74, 21.11], [5.717, 1.446, 23.224], [3.97, 9.093, 25.236], [5.72, 7.947, 24.815], [2.287, 3.102, 19.465], [0.173, 2.735, 20.685], [9.219, 7.951, 24.812], [-0.388, 6.964, 17.015], [3.895, 8.132, 21.507], [5.717, 2.698, 24.808], [7.471, 5.285, 23.716], [3.969, 6.652, 25.193], [3.946, 0.334, 21.61], [7.666, 2.733, 20.95], [2.2, 0.484, 14.016], [2.815, 5.746, 10.472], [0.396, 2.271, 14.503], [8.543, 8.377, 15.445], [8.426, 1.569, 13.533], [0.369, 4.2, 17.66], [4.314, 2.181, 11.794], [4.114, 10.914, 16.286], [4.536, 8.082, 13.142], [0.82, 8.829, 14.693], [3.164, 4.428, 12.444], [2.64, 8.196, 19.27], [2.467, 2.464, 16.947], [5.579, 7.408, 17.283], [3.678, 3.047, 14.583], [4.682, 0.166, 13.696], [0.386, 9.311, 18.699], [5.908, 9.08, 15.36], [7.1, 1.408, 17.708], [1.962, 6.665, 16.258], [4.021, 5.59, 21.459], [7.689, 9.109, 17.94], [5.804, 4.077, 15.757], [1.579, 4.64, 14.632]]}, "run_times": ["melt and quench of 2 cells with the learned potential PET-MAD, 64 runs (168 atoms): 2,013 to 5,289 s each on 4 vCPUs (AMD EPYC, Intel Xeon).", "r²SCAN relaxation, 127 runs (168 atoms): 137 to 1,746 s each on 16 vCPUs (AMD EPYC, Intel Xeon).", "HSE06 single point, 4 runs (168 atoms): 495 to 1,125 s each on 16 vCPUs (AMD EPYC, Intel Xeon).", "r²SCAN relaxation (168 atoms): 643 s on 16 vCPUs (AMD EPYC)."]}